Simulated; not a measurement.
{"formula": "YGaO3", "space_group": "Pnma", "property": "point defect", "of": {"defect": "Y on Ga's site"}, "method": {"name": "HSE06 supercell at one k-point, with the atoms held where r²SCAN left them after a search in PBEsol, and corrected for its size", "program": "VASP 6.6.1, with our DFT code for the band gap and the permittivities, and pydefect 0.10.1 for the correction", "known_error": "This sort of defect wasn't checked systematically, but donors' levels deeper than 0.1 eV were 0.3 eV from measured ones on average, and anion vacancies' 0.5 eV; it binds localised holes less deeply than our study in r²SCAN, by up to 2 eV in the widest gaps."}, "notes": ["Charges from +2 to −2 were calculated, in a supercell of 80 atoms whose images lie 10.5 Å apart. There, at one mean-value k-point, away from Γ, VASP relaxed 15 defect structures with PBEsol, and then, with r²SCAN, the best at each charge that the defect held. A relaxation stops, often at its first step in the second functional, once it is predicted to gain under 4 meV more in the first or 8 meV in the second, and that gain is counted. One that runs out of steps may have up to 50 meV left. The size correction (after Kumagai and Oba) uses a static permittivity of 17.5 to 19.9 by axis.", "An electron that might trap itself beside it wasn't sought.", "The remaining notes are on the crystal's structure and ground state.", "The gap in r²SCAN is typically 20 to 30% too narrow, by our tests."], "caution": "Some of these results are doubtful; see the notes after them.", "values": {"stable_charges": null, "transition_levels": null}, "structure": {"cell": {"a": 5.536, "b": 7.545, "c": 5.256}, "sites": [["Y", "4c", 0.0671, 0.25, 0.4821], ["Ga", "4a", 0, 0, 0], ["O", "4c", 0.4651, 0.25, 0.6057], ["O", "8d", 0.197, 0.5543, 0.6952]], "relaxed_in": "r²SCAN", "starting_structure": "a calculated one from the Materials Cloud three-dimensional crystals database, as copied in the data set Massive Atomic Diversity"}, "ground_state": {"method": "r²SCAN", "program": "our DFT code", "energy_above_hull_meV_per_atom": 31, "magnetic_order": "none"}, "notes_on_the_results": {"notes": ["VASP then ran HSE06 on two of the defect's structures and on the perfect cell, with the atoms held. Those are the states that were stable in r²SCAN or might become so, and the hybrid hasn't tested any other charge. The valence-band top is the perfect cell's highest level, moved by r²SCAN's step from its k-point to the true top, and the gap of 5.8 eV is HSE06's by our DFT code.", "Its levels in HSE06 aren't settled, since the study in r²SCAN, with self-interaction taken out, traps a hole on it, and the hybrid binds it less than that study does, and by under 0.6 eV if at all, on a structure from that study.", "Counting from the valence-band top, the study from r²SCAN's energies, in the same gap, has (+1/0) at 0.81 eV. That study's energy at a charge of +1 isn't plain r²SCAN's, whose self-interaction tends to spread a carrier. The trapped hole's energy is taken from its orbital, as calculated in the same structure without that carrier.", "These further numbers aren't settled. By HSE06's own states, at +1 and 0, (+1/0) lies 0.49 eV above the valence-band top."]}, "run_times": {"this_property": ["Our DFT code, r²SCAN single point (20 atoms, 54 k-points): 10 s on 4 vCPUs (AMD EPYC).", "Our DFT code, HSE06 single point with band energies (20 atoms, 24 k-points, bands at 2 k-points): 43 s on 16 vCPUs (AMD EPYC).", "Our DFT code, r²SCAN single point with band energies (20 atoms, 96 k-points, bands at 4 k-points): 16 s on 4 vCPUs (AMD EPYC).", "Our DFT code, r²SCAN DFPT Γ-point phonons, permittivity and Born charges with their ground state (20 atoms, 54 k-points, further k-points of its own for the field's response): 30 s on 16 vCPUs (AMD EPYC).", "pydefect, finite-size charge corrections, 20 runs: 2 to 3 s each on 4 vCPUs, summing to 54 s.", "Its runs, timed or not, include those on the perfect crystal, and the semilocal search for the defect's structures."]}}